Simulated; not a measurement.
{"material": "amorphous SiO₂/largely crystalline HfO₂ with an oxide layer of 75% Na and 25% Ga", "family": "dipole layers between amorphous silica and largely crystalline hafnia", "design": {"dopant": "Ga", "codopant": "Na", "share": 75}, "added_cations_1e14_per_cm2": {"Ga": 1.81, "Na": 5.44}, "method": "Learned potentials made this structure. NEP89 quenched the two films, and PET-MAD relaxed them, and then, with every mass set to 25 u, melted the middle of the stack at 5000 K, held it at 3200 K for 4.5 ps, cooled it to 1400 K in 9 ps and then to 100 K, and relaxed it. r²SCAN at 500 eV (PAW, Γ point, dipole correction) then relaxed it for up to 12 steps, towards 0.12 eV/Å. Atoms tagged 0 stayed where the potentials put them, and those tagged 2 moved as one body. The undoped stacks' and crystalline oxides' values were calculated beforehand in the DFT code, with the same PAW files. A threshold shift is the vacuum step of a blank, which is the same stack with a layer of HfO₂, less this stack's.", "check_against_measurements": "This method missed its check: for six elements, differences between mean shifts were 0.32 V off, where 0.25 was allowed and predicting no change gives 0.44. That supports a large change's direction, and not its size. The other quantities are unchecked. No measured shift was compared for Ga. No measured shift was compared for Na.", "limits": "There is no silicon channel, gate metal or fixed charge, and the layer was put at the interface by hand. The potentials have no explicit long-range electrostatics. PET-MAD's energies favour large dipoles more than r²SCAN's do, so it probably exaggerates differences between layers. The slab's free faces can set its gap. The melt's height is fixed by an assumed volume for each oxide, which the added thickness mostly repeats.", "note": "This is one small glass. Its step scatters from glass to glass by 0.6 to 1.2 V, depending on the layer, so only the mean of many is a prediction. A state's shares are as the DFT code divides it among the atoms, and another division would give other shares.", "zero_of_the_shifts": "The blank only adds HfO₂ to HfO₂, which should shift nothing, yet its vacuum step lies 0.26 ± 0.05 V from that of the stack with no layer, for an unknown cause. So the zero of these shifts is unsure by about that much, and those from the blank were mostly more negative than the measured ones.", "threshold_shift_of_all_cells_V": {"mean": -1.174, "standard_error": 0.081, "cells": 125, "mean_from_the_stack_with_no_layer": -0.91}, "r2SCAN": {"vacuum_step_hafnia_less_silica_eV": -1.427, "slab_gap_eV": 3.604, "highest_filled_state_shares": {"O": 0.93, "Si": 0.05, "Hf": 0.0, "Ga": 0.0, "Na": 0.01}, "lowest_empty_state_shares": {"O": 0.4, "Si": 0.0, "Hf": 0.59, "Ga": 0.0, "Na": 0.0}, "threshold_shift_V": -0.403, "largest_force_left_eV_per_angstrom": 0.093, "dopants": {"Ga": {"effective_coordination_number": 3.87, "oxygen_bond_angstrom": 1.864, "share_of_its_oxygens_on_Si": 0.75, "share_of_its_oxygens_on_Hf": 0.38}, "Na": {"effective_coordination_number": 3.65, "oxygen_bond_angstrom": 2.381, "share_of_its_oxygens_on_Si": 0.79, "share_of_its_oxygens_on_Hf": 0.42}}, "Si_O_Si_bridges": 41, "oxygens_on_one_Si": 14, "O_O_bonds": 0}, "structure_from_the_learned_potentials": {"cell_angstrom": [10.5, 10.5, 28.0], "elements": "O O Si O O Si O O O O Si Si O Si O O Si Si Si O Si O O O Si Si O O O O Si Si O O O O Si O O O O O Si O Si Si O Si O O O O Si O O O O O O O O Si O Si Si Si O O Si O O O O O Hf O O O O O O Hf Hf Hf Hf O Hf Hf O O O O O O O Hf O Hf O O O O O O Hf O Hf Hf O O Hf O Hf O O O O O Hf Hf Hf O O Hf O O O Hf O O O Hf Hf O O Hf O O O O Hf Hf O O O O Ga O Na Na O Na Na Ga Na O O Na", "tags": "10011100110111100111001010010100011010000001010000110001011001111111010121122121211112211111222221211221122211222122111111112222111221221211222211111111111111", "positions_angstrom": [[0.349, 6.098, 11.242], [4.109, 6.675, 7.299], [1.584, 4.051, 7.822], [9.645, 0.115, 11.675], [4.958, 6.438, 11.134], [8.464, 5.766, 15.386], [2.352, 7.379, 5.546], [8.678, 5.124, 7.439], [3.158, 1.633, 10.191], [8.978, 3.61, 9.548], [1.629, 8.667, 6.266], [1.701, 5.621, 10.485], [10.425, 8.209, 13.419], [1.98, 8.425, 9.442], [7.031, 0.214, 11.986], [1.655, 8.47, 7.893], [7.398, 9.168, 8.355], [4.037, 6.09, 15.106], [8.31, 9.845, 11.387], [2.804, 2.876, 12.582], [3.836, 0.393, 6.124], [2.869, 3.189, 7.354], [3.485, 6.959, 16.444], [0.127, 3.354, 7.658], [3.62, 6.687, 12.121], [7.943, 5.652, 6.075], [7.91, 9.407, 5.255], [0.714, 8.796, 10.334], [6.96, 10.434, 7.435], [2.412, 6.856, 9.679], [5.672, 6.67, 7.719], [6.789, 10.482, 5.814], [5.194, 10.15, 5.574], [3.178, 9.497, 9.648], [5.104, 1.896, 11.987], [5.534, 3.272, 6.48], [8.845, 8.391, 13.711], [0.074, 8.82, 5.778], [6.182, 8.06, 8.414], [6.534, 6.389, 6.388], [7.602, 4.289, 5.203], [2.514, 9.981, 5.872], [3.943, 3.288, 6.125], [5.369, 0.277, 9.895], [9.007, 8.393, 5.981], [6.151, 1.119, 11.02], [3.984, 0.674, 7.73], [2.973, 6.073, 6.293], [8.116, 2.613, 7.106], [3.692, 1.853, 5.37], [8.135, 7.178, 14.539], [1.624, 4.349, 9.466], [9.042, 3.619, 7.954], [3.614, 4.779, 5.471], [7.008, 1.477, 5.17], [2.714, 5.381, 11.764], [8.846, 6.849, 5.428], [2.646, 7.961, 12.175], [8.82, 3.12, 12.08], [8.65, 8.45, 7.579], [5.913, 5.393, 8.687], [3.867, 0.404, 9.326], [7.017, 2.234, 10.248], [7.959, 3.438, 10.811], [3.808, 2.653, 11.337], [5.52, 5.126, 10.284], [8.139, 8.42, 12.227], [4.46, 3.904, 10.469], [7.038, 2.917, 5.94], [7.914, 9.568, 9.816], [1.665, 5.462, 7.044], [6.936, 4.735, 11.013], [0.529, 5.901, 22.824], [7.102, 1.153, 16.885], [2.86, 3.904, 18.697], [8.169, 7.642, 20.815], [5.449, 0.647, 21.01], [10.111, 5.779, 15.485], [8.214, 2.391, 22.769], [9.553, 9.361, 19.19], [0.524, 2.401, 22.829], [3.054, 7.725, 18.679], [0.221, 9.018, 17.296], [1.333, 6.211, 16.262], [5.64, 5.457, 17.486], [0.522, 9.404, 22.83], [6.921, 4.142, 22.397], [8.008, 7.628, 18.651], [1.748, 2.099, 18.456], [1.205, 7.119, 18.106], [4.152, 3.993, 17.223], [5.723, 8.949, 15.583], [8.169, 4.14, 20.811], [8.214, 9.388, 22.775], [5.448, 4.147, 21.007], [1.671, 7.652, 22.401], [0.199, 0.649, 21.013], [3.154, 0.57, 18.71], [2.919, 7.658, 20.814], [3.852, 5.836, 19.052], [8.849, 8.287, 16.914], [8.169, 0.639, 20.817], [5.448, 7.65, 21.009], [7.803, 5.794, 16.934], [5.306, 2.249, 16.857], [0.197, 7.652, 21.014], [4.333, 2.398, 21.296], [6.92, 7.643, 22.4], [4.23, 2.345, 19.173], [4.715, 2.611, 15.017], [1.669, 0.652, 22.404], [8.218, 5.886, 22.77], [9.584, 2.396, 21.298], [7.152, 9.555, 18.331], [5.772, 2.395, 22.824], [2.965, 9.403, 22.774], [9.345, 3.489, 16.821], [6.569, 3.745, 18.031], [8.487, 4.185, 18.44], [7.291, 9.65, 16.17], [0.496, 2.485, 16.895], [1.92, 9.557, 18.236], [5.485, 5.575, 15.519], [8.481, 0.544, 18.617], [2.92, 4.15, 20.811], [2.97, 5.902, 22.765], [2.967, 2.405, 22.772], [9.586, 5.896, 21.298], [1.146, 8.222, 15.788], [4.074, 0.737, 16.989], [6.174, 6.989, 18.569], [9.582, 9.399, 21.301], [6.918, 0.642, 22.401], [4.191, 9.323, 19.211], [5.776, 5.896, 22.821], [4.337, 5.899, 21.292], [9.186, 5.941, 19.177], [0.198, 4.147, 21.013], [1.378, 4.426, 17.424], [8.58, 9.757, 14.559], [1.674, 4.15, 22.399], [4.332, 9.399, 21.299], [5.771, 9.395, 22.827], [2.92, 0.656, 20.817], [7.955, 4.639, 14.418], [9.228, 2.396, 19.175], [0.769, 7.855, 11.879], [2.749, 5.058, 14.938], [0.007, 0.317, 13.701], [7.216, 2.677, 13.772], [10.046, 0.533, 17.151], [9.908, 4.785, 13.059], [3.591, 9.337, 15.516], [3.02, 3.111, 14.43], [0.044, 1.935, 10.804], [1.493, 2.367, 15.198], [4.306, 6.69, 13.617], [6.646, 6.171, 13.09]]}, "structure_after_r2SCAN": {"cell_angstrom": [10.5, 10.5, 28.0], "elements": "O O Si O O Si O O O O Si Si O Si O O Si Si Si O Si O O O Si Si O O O O Si Si O O O O Si O O O O O Si O Si Si O Si O O O O Si O O O O O O O O Si O Si Si Si O O Si O O O O O Hf O O O O O O Hf Hf Hf Hf O Hf Hf O O O O O O O Hf O Hf O O O O O O Hf O Hf Hf O O Hf O Hf O O O O O Hf Hf Hf O O Hf O O O Hf O O O Hf Hf O O Hf O O O O Hf Hf O O O O Ga O Na Na O Na Na Ga Na O O Na", "tags": "10011100110111100111001010010100011010000001010000110001011001111111010121122121211112211111222221211221122211222122111111112222111221221211222211111111111111", "positions_angstrom": [[0.474, 6.06, 11.266], [4.109, 6.675, 7.299], [1.584, 4.051, 7.822], [9.675, -0.069, 11.733], [5.086, 6.291, 11.154], [8.836, 5.337, 15.208], [2.352, 7.379, 5.546], [8.678, 5.124, 7.439], [3.257, 1.491, 10.198], [9.012, 3.617, 9.534], [1.629, 8.667, 6.266], [1.793, 5.563, 10.478], [10.62, 8.199, 13.416], [2.079, 8.358, 9.416], [7.052, -0.031, 11.979], [1.655, 8.47, 7.893], [7.398, 9.168, 8.355], [4.386, 5.626, 15.044], [8.368, 9.641, 11.398], [3.037, 2.708, 12.589], [3.836, 0.393, 6.124], [2.869, 3.189, 7.354], [3.896, 6.363, 16.458], [0.127, 3.354, 7.658], [3.769, 6.515, 12.148], [7.943, 5.652, 6.075], [7.91, 9.407, 5.255], [0.902, 8.778, 10.403], [6.96, 10.434, 7.435], [2.493, 6.79, 9.656], [5.672, 6.67, 7.719], [6.789, 10.482, 5.814], [5.194, 10.15, 5.574], [3.332, 9.361, 9.585], [5.296, 1.804, 11.893], [5.534, 3.272, 6.48], [9.023, 8.122, 13.63], [0.074, 8.82, 5.778], [6.182, 8.06, 8.414], [6.534, 6.389, 6.388], [7.602, 4.289, 5.203], [2.514, 9.981, 5.872], [3.943, 3.288, 6.125], [5.474, 0.154, 9.822], [9.007, 8.393, 5.981], [6.292, 0.937, 10.957], [3.984, 0.674, 7.73], [2.973, 6.073, 6.293], [8.116, 2.613, 7.106], [3.692, 1.853, 5.37], [8.503, 6.777, 14.393], [1.664, 4.305, 9.46], [9.042, 3.619, 7.954], [3.614, 4.779, 5.471], [7.008, 1.477, 5.17], [2.816, 5.26, 11.735], [8.846, 6.849, 5.428], [2.856, 7.826, 12.246], [8.952, 2.868, 11.988], [8.65, 8.45, 7.579], [5.913, 5.393, 8.687], [3.959, 0.299, 9.299], [7.219, 1.993, 10.174], [8.047, 3.258, 10.778], [3.958, 2.52, 11.288], [5.594, 5.0, 10.257], [8.282, 8.165, 12.161], [4.524, 3.781, 10.386], [7.038, 2.917, 5.94], [7.98, 9.494, 9.81], [1.665, 5.462, 7.044], [6.978, 4.513, 10.994], [1.055, 5.238, 22.63], [7.505, 0.531, 16.906], [3.337, 3.278, 18.531], [8.695, 6.98, 20.621], [5.975, -0.016, 20.816], [10.478, 5.259, 15.296], [8.74, 1.728, 22.576], [10.087, 8.713, 18.995], [1.05, 1.738, 22.635], [3.486, 7.101, 18.469], [0.678, 8.397, 17.083], [1.69, 5.562, 16.152], [6.071, 4.902, 17.297], [1.048, 8.741, 22.636], [7.448, 3.479, 22.203], [8.511, 6.957, 18.472], [2.254, 1.468, 18.334], [1.586, 6.551, 17.965], [4.585, 3.415, 17.036], [5.98, 8.216, 15.623], [8.695, 3.477, 20.618], [8.74, 8.725, 22.581], [5.974, 3.484, 20.813], [2.197, 6.99, 22.207], [0.725, -0.014, 20.819], [3.651, -0.085, 18.5], [3.445, 6.995, 20.62], [4.336, 5.203, 18.889], [9.256, 7.753, 16.725], [8.695, -0.024, 20.623], [5.974, 6.987, 20.815], [8.228, 5.284, 16.765], [5.739, 1.669, 16.767], [0.723, 6.989, 20.82], [4.859, 1.735, 21.102], [7.446, 6.98, 22.206], [4.771, 1.7, 18.94], [5.161, 2.069, 14.9], [2.195, -0.011, 22.21], [8.744, 5.224, 22.576], [10.111, 1.734, 21.104], [7.618, 8.886, 18.304], [6.298, 1.732, 22.63], [3.491, 8.74, 22.58], [9.796, 2.89, 16.629], [7.019, 3.189, 17.821], [8.939, 3.544, 18.25], [7.519, 9.015, 16.174], [0.933, 1.856, 16.83], [2.434, 8.949, 17.916], [5.854, 5.09, 15.314], [8.967, -0.107, 18.453], [3.446, 3.487, 20.617], [3.496, 5.239, 22.571], [3.493, 1.742, 22.579], [10.113, 5.233, 21.104], [1.595, 7.533, 15.591], [4.555, 0.114, 16.78], [6.683, 6.315, 18.482], [10.109, 8.736, 21.107], [7.444, -0.021, 22.207], [4.652, 8.67, 19.023], [6.302, 5.233, 22.627], [4.863, 5.236, 21.098], [9.695, 5.269, 18.974], [0.725, 3.484, 20.819], [1.791, 3.82, 17.359], [8.61, 9.421, 14.511], [2.2, 3.487, 22.205], [4.858, 8.736, 21.106], [6.298, 8.732, 22.634], [3.446, -0.007, 20.624], [8.26, 4.25, 14.243], [9.754, 1.757, 18.965], [0.988, 7.784, 11.912], [3.138, 4.546, 14.879], [0.005, 0.146, 13.767], [7.314, 2.358, 13.644], [10.524, -0.079, 16.97], [10.201, 4.452, 12.896], [3.893, 8.785, 15.146], [3.451, 2.615, 14.399], [0.047, 1.602, 10.662], [1.977, 1.783, 15.175], [4.457, 6.42, 13.639], [6.87, 5.859, 13.057]]}, "run_times": ["melt and quench of 2 cells with the learned potential PET-MAD, 64 runs (158 atoms): 2,685 to 6,241 s each on 4 vCPUs (AMD EPYC, Intel Xeon).", "r²SCAN relaxation, 125 runs (158 atoms): 138 to 780 s each on 16 vCPUs (AMD EPYC, Intel Xeon).", "HSE06 single point, 4 runs (158 atoms): 514 to 1,085 s each on 16 vCPUs (AMD EPYC, Intel Xeon)."]}